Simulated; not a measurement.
{"formula": "Bi2MnPdO6", "space_group": "R3", "property": "band gap", "method": {"name": "HSE06, without phonons or spin–orbit coupling, but for the values that name the coupling", "program": "dft", "known_error": "In our tests on 44 magnetic insulators of 3d metals, HSE06 missed the measured gap, mostly an edge of absorption, by 0.7 eV on average, and was usually too wide."}, "notes": ["Whether the gap is direct is judged in the zone of the magnetic cell, which is twice as large as the crystal's primitive cell and folds its bands.", "That is with the moments along c, and is only an estimate, since a magnet's band edges may be other states in the two methods.", "The remaining notes are on the crystal's structure and ground state.", "r²SCAN+U can choose the wrong magnetic order, or give one to a crystal that really has none."], "structure": {"cell": {"a": 5.662, "c": 13.944}, "sites": [["Bi", "3a", 0, 0, 0], ["Bi", "3a", 0, 0, 0.496], ["Mn", "3a", 0, 0, 0.2206], ["Pd", "3a", 0, 0, 0.7131], ["O", "9b", 0.0994, 0.3532, 0.7863], ["O", "9b", 0.1031, 0.7436, 0.2876]], "relaxed_in": "r²SCAN+U (U = 1.7 eV on Mn)", "starting_structure": "a calculated one from the Alexandria database"}, "values": {"band_gap_eV": 1.24, "gap_type": "indirect", "least_direct_gap_eV": 1.31, "band_gap_with_spin_orbit_eV": 1.2, "sizes_of_the_largest_moments_within_atomic_spheres_μB": {"Mn": 3.93}}, "ground_state": {"method": "r²SCAN+U", "program": "dft", "energy_above_hull_meV_per_atom": 108, "band_gap_eV": 0.69, "band_gap_with_spin_orbit_eV": 0.65, "magnetic_order": "antiferromagnetic"}, "notes_on_the_results": {"notes": ["The gap with spin–orbit coupling is HSE06's, less the 0.04 eV that the coupling takes from the gap in r²SCAN+U on this structure.", "The coupling changes the ground state's gap by at most a third, and on average narrows its direct gaps by under a third of the least one, so the bands are taken not to be inverted by it."]}, "run_times": {"this_property": ["HSE06 single point with band energies (20 atoms, 32 k-points, bands at 2 k-points, spin-polarised): 87 s on 16 vCPUs (AMD EPYC)."]}}